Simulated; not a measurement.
{"formula": "BaY2F8", "space_group": "C2/m", "property": "electric field gradients and quadrupole couplings", "method": {"name": "r²SCAN", "program": "dft", "known_error": "In our tests on 74 crystals, 83 quadrupole couplings of various elements lay typically 10% from the measured ones, and within 25% four times in five, though small ones can be far off."}, "notes": ["The gradients are for atoms at rest. Vzz is the tensor's principal value of largest size. A coupling is the size of eQVzz/h, for the isotope's tabulated quadrupole moment Q (Stone, IAEA, INDC(NDS)-0833, 2021). A site's number counts its element's sites in the structure's order.", "The remaining notes are on the crystal's structure and ground state.", "The gap of a halide in r²SCAN is typically 25 to 35% too narrow, by our tests."], "caution": "Some of these results are doubtful; see the notes after them.", "values": {"sites": {"Ba": {"Vzz_1e21_V_per_m2": 3.7, "asymmetry": 0.36, "Vzz_axis": "at 90° to its shortest bond (to F)", "isotope": "137Ba", "quadrupole_coupling_size_MHz": 21.1, "highest_NQR_line_MHz": 10.8}, "Y": {"Vzz_1e21_V_per_m2": 4.03, "asymmetry": 0.09}, "F1": {"Vzz_1e21_V_per_m2": 3.72, "asymmetry": 0.29}, "F2": {"Vzz_1e21_V_per_m2": -4.5, "asymmetry": 0.46}, "F3": {"Vzz_1e21_V_per_m2": -1.7, "asymmetry": 0.96}}}, "structure": {"cell": {"a": 6.979, "b": 10.497, "c": 4.267, "beta": 99.88}, "sites": [["Ba", "2a", 0, 0, 0], ["Y", "4h", 0, 0.3239, 0.5], ["F", "4g", 0, 0.2587, 0], ["F", "4i", 0.3913, 0, 0.2216], ["F", "8j", 0.1873, 0.1398, 0.5629]], "relaxed_in": "r²SCAN", "starting_structure": "a calculated one from the Materials Project"}, "ground_state": {"method": "r²SCAN", "program": "dft", "energy_above_hull_meV_per_atom": 0, "magnetic_order": "none"}, "notes_on_the_results": {"notes": ["Where the asymmetry is near 1, Vzz's sign and axis say little."]}, "run_times": {"this_property": ["r²SCAN single point with electric field gradients (11 atoms, 288 k-points): 21 s on 4 vCPUs (AMD EPYC)."]}}